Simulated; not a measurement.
{"material": "amorphous SiO₂/largely crystalline HfO₂ with an oxide layer of 75% Ba and 25% Ag", "family": "dipole layers between amorphous silica and largely crystalline hafnia", "design": {"dopant": "Ba", "codopant": "Ag", "share": 25}, "added_cations_1e14_per_cm2": {"Ag": 1.81, "Ba": 5.44}, "method": "Learned potentials made this structure. NEP89 quenched the two films, and PET-MAD relaxed them, and then, with every mass set to 25 u, melted the middle of the stack at 5000 K, held it at 3200 K for 4.5 ps, cooled it to 1400 K in 9 ps and then to 100 K, and relaxed it. r²SCAN at 500 eV (PAW, Γ point, dipole correction) then relaxed it for up to 12 steps, towards 0.12 eV/Å. Atoms tagged 0 stayed where the potentials put them, and those tagged 2 moved as one body. The undoped stacks' and crystalline oxides' values were calculated beforehand in the DFT code, with the same PAW files. A threshold shift is the vacuum step of a blank, which is the same stack with a layer of HfO₂, less this stack's.", "check_against_measurements": "This method missed its check: for six elements, differences between mean shifts were 0.32 V off, where 0.25 was allowed and predicting no change gives 0.44. That supports a large change's direction, and not its size. The other quantities are unchecked. No measured shift was compared for Ag. No measured shift was compared for Ba.", "limits": "There is no silicon channel, gate metal or fixed charge, and the layer was put at the interface by hand. The potentials have no explicit long-range electrostatics. PET-MAD's energies favour large dipoles more than r²SCAN's do, so it probably exaggerates differences between layers. The slab's free faces can set its gap. The melt's height is fixed by an assumed volume for each oxide, which the added thickness mostly repeats.", "note": "This is one small glass. Its step scatters from glass to glass by 0.6 to 1.2 V, depending on the layer, so only the mean of many is a prediction. A state's shares are as the DFT code divides it among the atoms, and another division would give other shares.", "zero_of_the_shifts": "The blank only adds HfO₂ to HfO₂, which should shift nothing, yet its vacuum step lies 0.26 ± 0.05 V from that of the stack with no layer, for an unknown cause. So the zero of these shifts is unsure by about that much, and those from the blank were mostly more negative than the measured ones.", "threshold_shift_of_all_cells_V": {"mean": -1.365, "standard_error": 0.095, "cells": 126, "mean_from_the_stack_with_no_layer": -1.102}, "r2SCAN": {"vacuum_step_hafnia_less_silica_eV": -2.979, "slab_gap_eV": 1.934, "highest_filled_state_shares": {"O": 0.92, "Si": 0.07, "Hf": 0.0, "Ba": 0.0, "Ag": 0.01}, "lowest_empty_state_shares": {"O": 0.39, "Si": 0.0, "Hf": 0.61, "Ba": 0.0, "Ag": 0.0}, "threshold_shift_V": 1.352, "largest_force_left_eV_per_angstrom": 0.105, "dopants": {"Ag": {"effective_coordination_number": 2.01, "oxygen_bond_angstrom": 2.113, "share_of_its_oxygens_on_Si": 1.0, "share_of_its_oxygens_on_Hf": 0.0}, "Ba": {"effective_coordination_number": 5.5, "oxygen_bond_angstrom": 2.697, "share_of_its_oxygens_on_Si": 0.38, "share_of_its_oxygens_on_Hf": 0.67}}, "Si_O_Si_bridges": 43, "oxygens_on_one_Si": 9, "O_O_bonds": 0}, "structure_from_the_learned_potentials": {"cell_angstrom": [10.5, 10.5, 30.0], "elements": "O O O Si O Si Si Si O O O O O O Si O Si Si O O O O O O Si O Si O O Si Si Si O Si O O O Si Si O O O O O O O O Si O O O Si O Si O O O O O O Si O Si O Si O Si O Si O Si O O O O O O O Hf O O O O O O Hf Hf Hf O Hf O Hf O O Hf O O O O O O O O O O Hf O O Hf O O O O Hf O Hf Hf O O O O Hf O Hf O O Hf O O O Hf Hf O O Hf Hf Hf Hf O Hf Hf O O Hf Ba Ba Ba Ba O Ag Ag Ba O O O O Ba O O", "tags": "101000111111111001111000110001010101111100111011101011100000001001110000112112112122122211111222121211211222112211112222212112211111212222212221111111111111111", "positions_angstrom": [[6.389, 8.944, 12.618], [4.009, 0.845, 6.064], [2.123, 3.075, 11.985], [4.506, 9.771, 6.179], [3.148, 3.468, 6.531], [2.521, 4.906, 7.128], [5.261, 6.429, 10.368], [9.223, 2.978, 9.541], [9.549, 8.744, 10.632], [1.439, 7.819, 9.967], [10.337, 4.125, 12.754], [4.228, 3.52, 13.449], [3.74, 6.772, 10.868], [0.769, 0.226, 16.083], [9.85, 9.968, 11.668], [4.399, 2.02, 8.424], [7.486, 9.611, 6.37], [4.848, 4.322, 8.484], [9.403, 0.944, 11.264], [5.356, 4.856, 9.954], [6.751, 0.899, 11.614], [7.993, 0.663, 6.229], [10.472, 0.589, 6.614], [8.596, 8.468, 5.956], [5.784, 10.131, 11.7], [6.112, 6.905, 14.367], [9.773, 7.464, 6.512], [3.448, 8.718, 5.468], [9.188, 4.302, 8.641], [2.74, 2.947, 13.519], [3.411, 1.947, 7.126], [9.089, 8.584, 14.036], [0.634, 7.739, 5.622], [0.766, 3.952, 11.507], [2.069, 1.305, 7.785], [4.396, 0.063, 12.441], [4.534, 0.296, 15.213], [1.442, 8.68, 13.223], [2.124, 6.756, 10.987], [8.074, 2.989, 10.69], [2.666, 6.396, 6.42], [0.243, 10.16, 9.009], [8.353, 7.314, 13.356], [1.422, 5.324, 10.861], [1.868, 7.279, 12.536], [9.349, 5.873, 6.439], [5.599, 9.715, 10.162], [3.652, 0.092, 13.907], [0.903, 9.781, 12.159], [8.902, 1.745, 8.507], [5.808, 4.327, 7.299], [9.834, 4.478, 7.153], [6.256, 6.565, 11.665], [8.085, 1.796, 11.786], [0.198, 3.066, 10.249], [1.863, 9.152, 7.308], [10.144, 7.732, 8.089], [6.03, 9.548, 5.597], [9.42, 3.087, 6.348], [0.948, 4.583, 7.302], [9.185, 1.55, 6.907], [3.348, 5.159, 8.485], [6.726, 7.396, 12.981], [7.209, 9.273, 7.933], [2.166, 7.961, 6.194], [8.994, 9.814, 13.028], [0.108, 8.558, 9.385], [8.104, 2.233, 13.329], [1.078, 0.036, 7.669], [4.611, 9.432, 7.777], [5.838, 8.989, 8.731], [5.655, 7.423, 9.12], [8.91, 0.942, 17.394], [3.229, 3.198, 19.283], [1.591, 4.3, 24.48], [5.422, 9.276, 18.699], [8.094, 7.857, 20.733], [4.03, 0.791, 24.53], [9.574, 1.176, 19.252], [8.573, 5.855, 19.251], [1.626, 2.554, 22.523], [0.208, 8.251, 14.262], [1.59, 0.8, 24.476], [6.843, 7.795, 24.481], [2.704, 0.652, 19.868], [5.468, 4.294, 23.007], [0.219, 4.297, 23.004], [8.136, 6.043, 24.104], [0.77, 4.332, 20.78], [9.862, 9.733, 16.847], [3.588, 5.739, 19.631], [1.856, 6.192, 20.422], [5.933, 6.126, 18.59], [4.033, 4.293, 24.531], [5.467, 0.792, 23.008], [9.28, 0.796, 24.532], [0.593, 2.539, 18.767], [1.628, 9.545, 22.522], [9.945, 7.711, 17.234], [9.283, 4.295, 24.53], [5.952, 2.565, 18.601], [0.406, 7.794, 20.874], [9.599, 2.548, 22.714], [8.009, 0.607, 20.297], [8.073, 9.005, 18.517], [8.134, 9.543, 24.106], [9.604, 9.548, 22.717], [4.351, 2.543, 22.717], [6.768, 9.434, 20.238], [4.329, 4.173, 16.78], [6.878, 6.046, 22.521], [9.602, 6.046, 22.711], [2.735, 8.109, 19.886], [4.769, 4.244, 18.62], [5.569, 7.702, 20.83], [9.969, 4.37, 18.843], [8.133, 2.545, 24.107], [4.352, 9.542, 22.714], [6.879, 9.54, 22.523], [6.842, 4.297, 24.477], [1.592, 7.794, 24.474], [6.771, 2.319, 20.377], [1.628, 6.042, 22.518], [9.537, 7.754, 19.269], [0.669, 6.09, 18.849], [4.353, 6.043, 22.714], [0.216, 0.799, 23.007], [0.355, 0.887, 20.922], [5.638, 0.725, 20.919], [5.987, 4.293, 20.765], [1.601, 9.667, 20.392], [1.864, 2.427, 20.38], [9.284, 7.793, 24.527], [8.639, 3.013, 19.66], [0.219, 7.794, 23.002], [5.471, 7.792, 23.007], [2.883, 6.042, 24.103], [2.882, 2.545, 24.105], [4.032, 7.792, 24.531], [6.908, 6.177, 20.428], [2.884, 9.542, 24.105], [6.876, 2.544, 22.524], [6.839, 0.794, 24.477], [4.341, 7.562, 18.726], [2.734, 1.816, 16.771], [6.394, 0.302, 16.858], [1.214, 6.293, 16.285], [9.984, 2.747, 14.863], [0.132, 9.731, 18.919], [3.309, 2.303, 10.268], [6.136, 2.861, 13.508], [7.651, 6.518, 16.523], [1.964, 3.694, 14.732], [2.727, 9.225, 14.017], [3.555, 7.235, 17.022], [8.46, 9.07, 15.44], [4.061, 5.699, 14.741], [2.599, 1.345, 13.857], [9.746, 4.539, 16.928]]}, "structure_after_r2SCAN": {"cell_angstrom": [10.5, 10.5, 30.0], "elements": "O O O Si O Si Si Si O O O O O O Si O Si Si O O O O O O Si O Si O O Si Si Si O Si O O O Si Si O O O O O O O O Si O O O Si O Si O O O O O O Si O Si O Si O Si O Si O Si O O O O O O O Hf O O O O O O Hf Hf Hf O Hf O Hf O O Hf O O O O O O O O O O Hf O O Hf O O O O Hf O Hf Hf O O O O Hf O Hf O O Hf O O O Hf Hf O O Hf Hf Hf Hf O Hf Hf O O Hf Ba Ba Ba Ba O Ag Ag Ba O O O O Ba O O", "tags": "101000111111111001111000110001010101111100111011101011100000001001110000112112112122122211111222121211211222112211112222212112211111212222212221111111111111111", "positions_angstrom": [[6.383, 8.935, 12.617], [4.009, 0.845, 6.064], [2.114, 3.061, 11.955], [4.506, 9.771, 6.179], [3.148, 3.468, 6.531], [2.521, 4.906, 7.128], [5.25, 6.402, 10.328], [9.215, 2.979, 9.533], [9.539, 8.749, 10.617], [1.435, 7.816, 9.959], [10.331, 4.093, 12.745], [4.215, 3.533, 13.408], [3.734, 6.745, 10.856], [0.871, 0.076, 15.96], [9.85, 9.976, 11.641], [4.399, 2.02, 8.424], [7.486, 9.611, 6.37], [4.851, 4.306, 8.456], [9.417, 0.969, 11.292], [5.352, 4.831, 9.934], [6.762, 0.895, 11.634], [7.993, 0.663, 6.229], [10.472, 0.589, 6.614], [8.596, 8.468, 5.956], [5.797, 10.128, 11.685], [6.134, 6.869, 14.312], [9.773, 7.464, 6.512], [3.448, 8.718, 5.468], [9.188, 4.302, 8.641], [2.735, 2.941, 13.481], [3.411, 1.947, 7.126], [9.082, 8.522, 13.948], [0.634, 7.739, 5.622], [0.754, 3.938, 11.49], [2.069, 1.305, 7.785], [4.389, 0.056, 12.379], [4.531, 0.239, 15.132], [1.438, 8.66, 13.174], [2.118, 6.734, 10.952], [8.065, 2.994, 10.684], [2.666, 6.396, 6.42], [0.243, 10.16, 9.009], [8.365, 7.27, 13.23], [1.412, 5.306, 10.844], [1.86, 7.251, 12.508], [9.349, 5.873, 6.439], [5.624, 9.722, 10.153], [3.641, 0.067, 13.831], [0.904, 9.782, 12.132], [8.902, 1.745, 8.507], [5.806, 4.33, 7.275], [9.834, 4.478, 7.153], [6.236, 6.544, 11.63], [8.081, 1.811, 11.783], [0.19, 3.05, 10.238], [1.863, 9.152, 7.308], [10.144, 7.732, 8.089], [6.03, 9.548, 5.597], [9.42, 3.087, 6.348], [0.948, 4.583, 7.302], [9.185, 1.55, 6.907], [3.348, 5.159, 8.485], [6.732, 7.375, 12.918], [7.209, 9.273, 7.933], [2.166, 7.961, 6.194], [8.996, 9.8, 13.003], [0.107, 8.559, 9.376], [8.082, 2.25, 13.329], [1.078, 0.036, 7.669], [4.611, 9.432, 7.777], [5.838, 8.989, 8.731], [5.655, 7.423, 9.12], [8.946, 0.754, 17.18], [3.163, 3.104, 19.221], [1.492, 4.156, 24.301], [5.322, 9.154, 18.526], [7.998, 7.707, 20.585], [3.93, 0.647, 24.351], [9.491, 1.035, 19.058], [8.473, 5.701, 19.091], [1.527, 2.41, 22.344], [0.2, 8.22, 14.21], [1.49, 0.656, 24.297], [6.743, 7.651, 24.302], [2.567, 0.521, 19.638], [5.368, 4.15, 22.828], [0.12, 4.153, 22.825], [8.036, 5.899, 23.925], [0.649, 4.185, 20.629], [9.96, 9.569, 16.677], [3.493, 5.647, 19.451], [1.756, 6.065, 20.241], [5.839, 6.015, 18.407], [3.933, 4.149, 24.352], [5.368, 0.648, 22.829], [9.181, 0.652, 24.353], [0.509, 2.413, 18.589], [1.529, 9.401, 22.343], [9.915, 7.537, 17.082], [9.184, 4.151, 24.351], [5.832, 2.463, 18.398], [0.308, 7.648, 20.699], [9.5, 2.404, 22.535], [7.873, 0.462, 20.012], [7.956, 8.803, 18.357], [8.034, 9.399, 23.927], [9.504, 9.404, 22.538], [4.251, 2.399, 22.538], [6.661, 9.286, 20.051], [4.127, 4.172, 16.652], [6.778, 5.902, 22.342], [9.502, 5.902, 22.532], [2.62, 7.984, 19.69], [4.664, 4.162, 18.454], [5.461, 7.564, 20.661], [9.863, 4.216, 18.695], [8.033, 2.401, 23.928], [4.253, 9.398, 22.535], [6.779, 9.396, 22.344], [6.743, 4.153, 24.298], [1.492, 7.65, 24.295], [6.65, 2.183, 20.166], [1.529, 5.898, 22.339], [9.428, 7.605, 19.096], [0.592, 5.899, 18.679], [4.253, 5.899, 22.535], [0.117, 0.655, 22.828], [0.236, 0.742, 20.746], [5.534, 0.588, 20.743], [5.891, 4.162, 20.594], [1.501, 9.531, 20.214], [1.758, 2.298, 20.211], [9.184, 7.649, 24.348], [8.532, 2.849, 19.477], [0.12, 7.65, 22.823], [5.371, 7.648, 22.828], [2.784, 5.898, 23.924], [2.783, 2.401, 23.926], [3.933, 7.648, 24.352], [6.8, 6.048, 20.248], [2.784, 9.398, 23.926], [6.776, 2.4, 22.345], [6.74, 0.65, 24.298], [4.232, 7.454, 18.527], [2.821, 1.649, 16.726], [6.473, 0.032, 16.625], [1.154, 6.0, 16.118], [10.06, 2.514, 14.778], [0.034, 9.574, 18.757], [3.29, 2.296, 10.243], [6.13, 2.897, 13.532], [7.642, 6.307, 16.356], [1.934, 3.671, 14.679], [2.736, 9.196, 13.944], [3.434, 7.19, 16.83], [8.439, 8.959, 15.355], [3.992, 5.796, 14.521], [2.609, 1.336, 13.815], [9.633, 4.354, 16.783]]}, "run_times": ["melt and quench of 2 cells with the learned potential PET-MAD, 64 runs (159 atoms): 2,078 to 5,082 s each on 4 vCPUs (AMD EPYC, Intel Xeon).", "r²SCAN relaxation, 126 runs (159 atoms): 127 to 819 s each on 16 vCPUs (AMD EPYC, Intel Xeon).", "HSE06 single point, 4 runs (159 atoms): 568 to 1,014 s each on 16 vCPUs (AMD EPYC, Intel Xeon)."]}